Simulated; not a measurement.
{"formula": "Na2MgAlF7", "space_group": "Imma", "property": "band gap under pressure", "method": {"name": "r²SCAN, from cells of slightly less and more volume with the shape and atoms relaxed, at 0 K", "program": "dft", "known_error": "In our tests of r²SCAN on nine mostly stiff crystals without moments, the gap's dE/d ln V was on average 1.0 eV from the measured one and its dE/dP 7 meV per GPa, though a soft crystal's error per GPa can be many times that."}, "notes": ["The remaining notes are on the crystal's structure and ground state.", "The gap of a halide in r²SCAN is typically 25 to 35% too narrow, by our tests."], "values": {"gap_slope_with_pressure_meV_per_GPa": 84.6, "gap_slope_with_log_volume_eV": -6.03, "least_direct_gap_slope_with_log_volume_eV": -6.68, "hydrostatic_bulk_modulus_GPa": 71.2}, "structure": {"cell": {"a": 7.027, "b": 9.977, "c": 7.299}, "sites": [["Na", "4a", 0, 0, 0], ["Na", "4c", 0.25, 0.25, 0.25], ["Mg", "4d", 0.25, 0.25, 0.75], ["Al", "4b", 0, 0, 0.5], ["F", "4e", 0, 0.25, 0.8638], ["F", "8h", 0, 0.0867, 0.2784], ["F", "16j", 0.186, 0.1125, 0.569]], "relaxed_in": "r²SCAN", "starting_structure": "a measured one from the Crystallography Open Database"}, "ground_state": {"method": "r²SCAN", "program": "dft", "energy_above_hull_meV_per_atom": 0, "band_gap_eV": 7.83, "magnetic_order": "none"}, "notes_on_the_results": {"notes": ["With 2% less and more volume (steps of 0.02 in ln V), and the shape and atoms relaxed, the pressure changes by +1.49 and −1.36 GPa, which is a bulk modulus of 71.2 GPa. Each 1% of volume changes a by 0.34%, b by 0.27% and c by 0.39%.", "The r²SCAN gap changes by +121 meV when squeezed and by −120 meV when stretched, so dE/d ln V is −6.03 eV and dE/dP is 84.6 meV per GPa.", "The least direct gap changes by +134 meV when squeezed and by −133 meV when stretched, so its dE/d ln V is −6.68 eV and its dE/dP is 93.7 meV per GPa."]}, "run_times": {"this_property": ["r²SCAN relaxation in a fixed cell, 6 runs (22 atoms, 144 k-points): from 9 s to 24 s (both of those: 3 steps) on 16 vCPUs (AMD EPYC), summing to 95 s.", "r²SCAN single point with band energies (22 atoms, 48 k-points, bands at 39 k-points): 6 s on 16 vCPUs (AMD EPYC).", "r²SCAN single point with band energies, 2 runs (22 atoms, bands at 20 k-points): 12 s (48 k-points) and 14 s (45 k-points) on 4 vCPUs (AMD EPYC).", "Together these used 29 vCPU-minutes."]}}